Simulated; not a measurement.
{"formula": "NiAl3", "space_group": "Pnma", "property": "surface energy and work function", "of": {"face": "(1 1 0)", "termination": "NiAl, with 2 Al at 0.57 Å beneath it as cut"}, "method": {"name": "r²SCAN on a slab", "program": "dft", "known_error": "In our r²SCAN tests, work functions were 0.2 eV too low on average and up to 0.7 (37 faces of 16 crystals), and five elements' mean surface energies within 21% of measurement; compounds' are untested."}, "notes": ["The slab has no spin, so any moment that Ni would take up at the face is left out.", "The surface stress is rough: in our test on one face of a metal, it went from 0.8 to 1.9 N/m with the mesh and the thickness.", "The cut breaks 25.6 Al–Al (2.72 to 3.08 Å) and 17.1 Ni–Al (2.43 to 2.47 Å) bonds per nm², for the two new faces together.", "The slab is bare and stoichiometric. A learned potential (PET-OMat) chose its cut and starting positions, from which r²SCAN relaxed it. A reconstruction may have been missed, and no other thickness was tried."], "values": {"surface_energy_J_per_m2": 1.4, "work_function_eV": 4.25, "tensile_surface_stress_averaged_over_directions_N_per_m": 1.8, "outer_atoms_move_out_from_slab_middle_A": {"Ni": -0.14, "Al": -0.16}}, "structure": {"cell": {"a": 6.587, "b": 7.306, "c": 4.761}, "sites": [["Ni", "4c", 0.1297, 0.25, 0.0559], ["Al", "4c", 0.4902, 0.25, 0.9159], ["Al", "8d", 0.1707, 0.5568, 0.8657]], "relaxed_in": "r²SCAN", "starting_structure": "a calculated one from the Materials Project", "slab": {"atoms": 48, "thickness_A": 14.7, "surface_cell": {"a": 4.76, "b": 9.84, "gamma": 90.0}}}, "ground_state": {"method": "r²SCAN", "program": "dft", "energy_above_hull_meV_per_atom": 0, "magnetic_order": "none"}, "run_times": {"this_property": ["The learned potential PET-OMat, first guess at the structure, which DFT may not use (16 atoms): 10 s on 4 vCPUs (AMD EPYC).", "The learned potential PET-OMat, screening and relaxations of candidate slabs, 4 runs (at most 112 atoms): from 49 s (1 face) to 2.7 min (13 faces) on 16 vCPUs, summing to 5.9 min.", "r²SCAN relaxation in a fixed cell, 3 runs (cell with vacuum): from 54 s (32 atoms, 40 k-points, 4 steps) to 3.1 min (48 atoms, 32 k-points, 4 steps) on 16 vCPUs (AMD EPYC), summing to 5.3 min.", "r²SCAN single point, 6 runs: from 13 s (16 atoms, 972 k-points) to 2.5 min (48 atoms, 72 k-points, cell with vacuum) on 16 vCPUs, summing to 4.7 min.", "Together these used 4.3 vCPU-hours.", "These runs were for 3 cuts of its faces together."]}}